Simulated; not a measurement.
{"guest": "F", "face": "PtSi(011)", "about": "F in place of Pt, from the face inwards. That bears on whether it gathers at the face of a growing film of PtSi, or is buried in it. The face was cut from the crystal with a = 5.66, b = 3.63, c = 5.97 Å, with Si outermost.", "method": "Plane-wave PAW DFT in VASP 6.6.1, with its usual datasets at 450 eV. rev-vdW-DF2 made the structures, from the proposals of the learned potential PET-MAD. RPBE, BEEF-vdW and r²SCAN+rVV10 are single points on those, with all lengths scaled to each one's own lattice. The face is an ideal one, in a small cell with no other defect, and energies are electronic unless they say otherwise. The slab is Pt32Si32, 11.3 Å thick with its lowest 20 atoms held, in a cell of 0.79 nm² by 24.9 Å. Its k-mesh is 3×3 for structures and 4×4 shifted for energies, which are extrapolated from a Gaussian smearing of 0.2 eV, and have a dipole correction. The slab's runs have no spin, and each state was tested for a magnet from one start in rev-vdW-DF2. As the clean slab relaxed, an atom moved by 0.34 Å from the ideal cut. Against rev-vdW-DF2's, lengths are +0.7% in RPBE, +0.5% in BEEF-vdW, -0.5% in r²SCAN+rVV10. The guest is counted from HF less ½ H2, in the gas, and the atom that it replaces from solid Pt, which needn't be in equilibrium with this compound.", "search": "One Pt atom was replaced in each of 2 of its planes. At each site, PET-MAD relaxed 32 starts up to 1.5 Å off the site, and DFT the lowest one or two that stayed within 2.4 Å of it and left the other atoms on theirs. Any structure in which whole planes of the film had slid was set aside, even if lower, since these values are for the unfaulted film. The guest may be lower between the atoms, on top of the face, or where a neighbour has filled the site, none of which is sought here, and nor is any barrier.", "known_errors": ["Our check against measurements, mostly quoted ones, had only lone atoms in pure metals, with no halogen and only two on a lattice site. It added the interstitials' zero-point energies. For the deepest H's energy against the enthalpy of solution in the bulk, in 14 cases (H), rev-vdW-DF2 was off by a mean 0.11 eV (24% of their mean size), and by 21% in the changes between them, which met our mark. The first figure is 42% in RPBE, 52% in BEEF-vdW and 23% in r²SCAN+rVV10. For the face's state against the deepest, beside the enthalpy of segregation, in 15 cases (C, S, Si and H), rev-vdW-DF2 was off by a mean 0.29 eV (23% of their mean size), and by 56% in the changes between them, which missed our mark. The first figure is 25% in RPBE, 25% in BEEF-vdW and 30% in r²SCAN+rVV10. Those on a lattice site were off by 0.70 eV (50%) and 0.75 eV (79%), against measurements that we had marked beforehand as weak.", "In random samples, the differences between a case's states and tops moved by a mean 0.01 eV (1% of their mean size) and at most 0.10 eV, in 174 cases, with two more k-points each way in rev-vdW-DF2. Lone atoms' formation energies then moved by a mean 0.01 eV (1% of their mean size) and at most 0.14 eV, in 171 cases. The Bader charges' grid wasn't tested.", "Our DFT code, a second code with its own datasets, differed on the energies between states and tops by a mean 0.02 eV (1% of their mean size) and at most 0.14 eV, in 122 cases, and in r²SCAN+rVV10 by a mean 0.02 eV (1% of their mean size) and at most 0.15 eV, in 122 cases. It didn't repeat the formation energies.", "On lattice sites, a larger slab moved those differences in rev-vdW-DF2 by a mean 0.11 eV (13% of their mean size) and at most 0.53 eV, in 18 cases, and the formation energies by a mean 0.09 eV (5% of their mean size) and at most 0.59 eV, in 20 cases.", "Between the atoms, a larger slab moved those differences in rev-vdW-DF2 by a mean 0.08 eV (4% of their mean size) and at most 0.37 eV, in 9 cases, and the formation energies by a mean 0.05 eV (4% of their mean size) and at most 0.20 eV, in 9 cases.", "With three times the starts, on the same potential, 1 of 119 states and 1 of 15 tops were new or over 0.05 eV lower."], "sites": [{"site_under_the_outermost_atoms_Å": 1.0, "outcome": "No minimum was found with the guest on that site. DFT's starts ended 3 with the guest over 2.4 Å from the site."}, {"site_under_the_outermost_atoms_Å": 4.0, "the_guest_lies": "beside or over the vacancy, rather than in it", "formation_energy_eV": {"rev-vdW-DF2": 2.11, "RPBE": 2.56, "BEEF-vdW": 2.31, "r²SCAN+rVV10": 2.27, "range": "0.45 eV, 19% of their mean size", "signs": "agree"}, "in_rev-vdW-DF2": {"move_off_the_site_Å": 1.07, "height_over_the_clean_face's_outermost_atoms_Å": -3.94, "nearest_neighbours_Å": {"Si": [1.83, 1.87]}, "bader_charge_e": -0.95, "largest_move_of_a_film_atom_Å": 0.25, "it_and_its_neighbours_Å": "F 0.00 0.00 -3.94; Si 0.06 -1.48 -5.02; Si 1.56 0.40 -2.99"}}], "run_times": ["rev-vdW-DF2 single points on a crystal at several volumes in VASP, 2 runs (1 to 8 atoms): 353 to 790 s each on 16 vCPUs (AMD EPYC, Intel Xeon).", "RPBE single points on a crystal at several volumes in VASP, 2 runs (1 to 8 atoms): 21 to 208 s each on 16 vCPUs (AMD EPYC).", "BEEF-vdW single points on a crystal at several volumes in VASP, 2 runs (1 to 8 atoms): 467 to 862 s each on 16 vCPUs (AMD EPYC).", "r²SCAN+rVV10 single points on a crystal at several volumes in VASP, 2 runs (1 to 8 atoms): 132 to 845 s each on 16 vCPUs (AMD EPYC).", "a search with the learned potential PET-MAD, 3 runs (64 atoms): 72 to 108 s each on 16 vCPUs (AMD EPYC).", "rev-vdW-DF2 relaxation of a slab in VASP, with the learned potential PET-MAD choosing the steps, 7 runs (64 atoms): 541 to 3,174 s each on 16 vCPUs (AMD EPYC, Intel Xeon).", "rev-vdW-DF2 single point on a slab in VASP, with Bader's charges by critic2, 3 runs (64 atoms): 338 to 565 s each on 16 vCPUs (AMD EPYC, Intel Xeon).", "RPBE, BEEF-vdW and r²SCAN+rVV10 single points on a slab in VASP, 2 runs (64 atoms): 1,931 to 2,603 s each on 16 vCPUs (AMD EPYC, Intel Xeon).", "rev-vdW-DF2 test for spin in VASP, 2 runs (64 atoms): 1,245 to 2,726 s each on 16 vCPUs (AMD EPYC, Intel Xeon).", "rev-vdW-DF2 relaxation of a molecule, and its single points in four functionals, in VASP, 2 runs (2 atoms): 132 to 278 s each on 16 vCPUs (AMD EPYC, Intel Xeon)."]}